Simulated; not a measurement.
{"formula": "K2MgH4", "space_group": "I4/mmm", "property": "point defect", "of": {"defect": "Zn on Mg's site"}, "method": {"name": "HSE06 supercell at one k-point, with the atoms held where r²SCAN left them after a search in PBEsol, and corrected for its size", "program": "VASP 6.6.1, with our DFT code for the band gap and the permittivities, and pydefect 0.10.1 for the correction"}, "notes": ["Charges from +2 to −2 were calculated, in a supercell of 63 atoms whose images lie 10.9 Å apart. There, at one mean-value k-point, away from Γ, VASP relaxed 20 defect structures with PBEsol, and then, with r²SCAN, the best at each charge that the defect held. A relaxation stops, often at its first step in the second functional, once it is predicted to gain under 4 meV more in the first or 8 meV in the second, and that gain is counted. One that runs out of steps may have up to 50 meV left. The size correction (after Kumagai and Oba) uses a static permittivity of 6.4 to 7.6 by axis.", "VASP then ran HSE06 on six of the defect's structures and on the perfect cell, with the atoms held. Those are the states that were stable in r²SCAN or might become so, and the hybrid hasn't tested any other charge. The valence-band top is the perfect cell's highest level, moved by r²SCAN's step from its k-point to the true top, and the gap of 4.5 eV is HSE06's by our DFT code.", "An electron that might trap itself beside it wasn't sought. This Zn has no valence electron left to give once the defect's charge is 0, so at +2 the further holes are on the host's atoms. Only the nearest neighbours are listed, so longer bonds may be left out.", "The remaining notes are on the crystal's structure and ground state.", "The gap in r²SCAN is typically 20 to 30% too narrow, by our tests."], "caution": "Some of these results are doubtful; see the notes after them.", "values": {"host_band_gap_eV": 4.51, "stable_charges": [2, 0], "transition_levels": [{"charges": "+2/0", "above_valence_band_eV": 1.6, "below_conduction_band_eV": 2.92}]}, "structure": {"cell": {"a": 4.009, "c": 13.529}, "sites": [["K", "4e", 0, 0, 0.3558], ["Mg", "2a", 0, 0, 0], ["H", "4c", 0, 0.5, 0], ["H", "4e", 0, 0, 0.1479]], "relaxed_in": "r²SCAN", "starting_structure": "a measured one, of the deuterated compound, from the Crystallography Open Database"}, "ground_state": {"method": "r²SCAN", "program": "our DFT code", "energy_above_hull_meV_per_atom": 0, "magnetic_order": "none"}, "notes_on_the_results": {"notes": ["As the Fermi level rises through the gap, the defect's charge goes from +2 to 0. (+2/0) lies 1.60 eV above the valence-band top and 2.92 eV below the conduction-band bottom. It takes more than one electron at once (negative U), and there the charge +1 lies 1.05 eV higher. No negative state was found to be stable in the gap (though the crossing (0/−1) lies only 0.02 eV inside the conduction band).", "Counting from the valence-band top, the study from r²SCAN's energies, in the same gap, has (+2/0) at 1.52 eV.", "At a charge of 0, it has 6 H at 1.80 to 1.95 Å, where Mg had 6 H at 2.00 Å. At a charge of +2, it has 4 H at 1.66 Å, where Mg had 6 H at 2.00 Å (of which 2 H are now 2.79 Å away), and lies 0.5 Å off the site, and 2 H atoms have moved 1.3 to 1.4 Å off their sites, and two H have formed a bond of 0.75 Å.", "HSE06 often makes so wide a gap too narrow, by a few tenths of an eV or, in the widest, by over 2 eV, so levels may lie further from one edge or both than is given, and one just inside the true gap may be missed."], "on_the_method": {"known_error": "This sort of defect wasn't checked systematically, but donors' levels deeper than 0.1 eV were 0.3 eV from measured ones on average, and anion vacancies' 0.5 eV."}}, "run_times": {"this_property": ["Our DFT code, r²SCAN single point (7 atoms, 100 k-points): 4 s on 4 vCPUs (AMD EPYC).", "Our DFT code, HSE06 single point with band energies (7 atoms, 75 k-points, bands at 5 k-points): 17 s on 16 vCPUs (AMD EPYC).", "Our DFT code, r²SCAN single point with band energies (7 atoms, 147 k-points, bands at 4 k-points): 4 s on 4 vCPUs (AMD EPYC).", "Our DFT code, r²SCAN DFPT Γ-point phonons, permittivity and Born charges with their ground state (7 atoms, 100 k-points, further k-points of its own for the field's response): 17 s on 4 vCPUs (AMD EPYC).", "pydefect, finite-size charge corrections, 35 runs: 2 to 3 s each on 4 vCPUs (AMD EPYC), summing to 79 s.", "Its runs, timed or not, include those on the perfect crystal, and the semilocal search for the defect's structures."]}}